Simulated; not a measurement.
{"formula": "K2SnBi", "space_group": "Pbcm", "property": "orbital make-up of the electronic states", "method": {"name": "r²SCAN+rVV10, with Löwdin's projections of the states", "program": "our DFT code", "known_error": "In our tests on 61 crystals, our DFT code and VASP agreed within 0.05 eV on a centre and 1 point on a share nine times in ten, but another choice of orbitals often changes a share by 10 to 60% of itself, and typically moves a centre by 0.1 eV, or by 0.3 for an early metal's d and 0.7 for a metal's p."}, "notes": ["Our DFT code projects the states on free atoms' orbitals, made orthogonal by Löwdin's method, and our own script averages over energy, so counts and shares are approximate.", "A shell's centre is the mean energy of the middle 80% of its filled states, over all its element's atoms, and its marks are the means around their 10% and 90% points. Its count includes its share of the bonds, so a formally empty shell has one too.", "Energies are from the Fermi level, and states are counted down to −17 eV. A shell may have gaps between its marks, so its centre is a mean and needn't be a level. Weight in a distant band can pull a mark far out, and the centre too.", "Densities of states are of both spins, and are converged to about 5%, except beside narrow peaks and in dips. Those at the Fermi level are averaged over about 0.1 eV, so beside a steep edge they take in its tail.", "The empty d shell of K isn't projected on, though those of Ca, Sr and Ba are. So the other atoms' figures take in part of that weight, and can read up to about a fifth higher than they would beside one of those three.", "The rest of the states lies in shells that aren't named, such as most elements' outer s, or in no orbital, as between the atoms. Most metals' empty p shells aren't projected on, so their neighbours' counts and shares take in part of that weight.", "These states are calculated without spin–orbit coupling, which would split Bi 6p and Sn 5p."], "structure": {"cell": {"a": 6.767, "b": 13.329, "c": 6.454}, "sites": [["K", "4d", 0.1122, 0.1666, 0.25], ["K", "4d", 0.3404, 0.4907, 0.25], ["Sn", "4c", 0.5906, 0.25, 0], ["Bi", "4d", 0.159, 0.8951, 0.25]], "relaxed_in": "r²SCAN+rVV10", "starting_structure": "a calculated one from the Materials Project"}, "values": {"filled_shells": {"K 3p": {"electrons_per_atom": 6.0, "centre_eV": -15.72, "lower_mark_eV": -15.9, "upper_mark_eV": -15.6}, "Sn 5s": {"electrons_per_atom": 1.7, "centre_eV": -7.12, "lower_mark_eV": -9.6, "upper_mark_eV": -3.2}, "Sn 5p": {"electrons_per_atom": 2.7, "centre_eV": -2.63, "lower_mark_eV": null, "upper_mark_eV": -1.0}, "Bi 6s": {"electrons_per_atom": 1.8, "centre_eV": -11.09, "lower_mark_eV": -11.6, "upper_mark_eV": -8.1}, "Bi 6p": {"electrons_per_atom": 4.0, "centre_eV": -2.25, "lower_mark_eV": -4.8, "upper_mark_eV": -1.3}}, "states_at_the_fermi_level_per_eV_per_atom": 0.17, "mean_states_per_eV_per_atom_in_ranges_from_the_fermi_level": {"−1.5 to 0 eV": 0.25, "−0.3 to 0 eV": 0.094, "0 to 0.3 eV": 0.34, "0 to 1.5 eV": 0.47}, "shares_at_the_fermi_level_percent": {"Sn 5p": 53, "Bi 6p": 20, "Sn 5s": 6, "Bi 6s": 1, "the rest": 19}, "states_at_the_fermi_level_per_eV_per_atom_of_its_element": {"Sn 5s": 0.04, "Sn 5p": 0.37, "Bi 6s": 0.009, "Bi 6p": 0.14}}, "ground_state": {"method": "r²SCAN+rVV10", "program": "our DFT code", "energy_above_hull_meV_per_atom": 0, "magnetic_order": "none"}, "notes_on_the_results": {"notes": ["Part of Sn 5p lies far down, among the s bands, which pull its lower mark down to −7.3 eV, so that isn't given as a value.", "Within 1.5 eV of the Fermi level the density of states, per eV and atom and averaged over about 0.1 eV, is highest (0.92) at the lower end of that range. Within 1.5 eV of the Fermi level it is lowest (0.081) at −0.30 eV."]}, "run_times": {"this_property": ["Our DFT code, r²SCAN+rVV10 single point with density of states (16 atoms, 108 k-points, 500-point k-mesh for the density of states): 50 s on 16 vCPUs (AMD EPYC)."]}}